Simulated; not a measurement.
{"material": "amorphous Si₀.₉Ta₀.₁O₁.₂₅N₀.₅₃ on 4H-SiC", "family": "amorphous insulators on GaN and silicon carbide", "design": {"channel": "4H-SiC", "host": "Si", "guest": "Ta", "share": 0.1, "nitrogen": 0.3}, "what": "one cell of amorphous Si₀.₉Ta₀.₁O₁.₂₅N₀.₅₃", "formula": "Ta4N22O51Si37", "method": "Quenched from the melt with the learned potential PET-MAD, which also gave the vibrations, and relaxed with its cell in r²SCAN (our DFT code). The gap with vibrations is from one snapshot, so its difference from the gap at rest is noisy. A gap is at Γ. It passes over one filled level for every 20 anions, and up to as many empty ones that are spread over fewer than ten atoms. The optical permittivity is from r²SCAN in VASP.", "check_against_measurements": {"summary": "Barriers for holes were compared with 18 photoemission values from three groups, mostly of simple oxides on GaN. A change of insulator within one group's values was 0.63 eV off, against 1.03 eV for predicting no change, but among the metal oxides alone it was hardly better than predicting no change. Barriers for electrons failed the same check (1.6 eV off, no better than no change), and oxynitrides, the interface's own dipole and the other properties are unchecked.", "properties": {"barrier for holes": {"bar": "missed, with an error in a change of 0.63 eV, where 0.5 was allowed and predicting no change gives 1.03", "least_change_taken_as_resolved": "0.65 eV"}}, "failed": {"barrier for electrons": "an error in a change of 1.63 eV, against a bar of 0.50 and 1.60 for predicting no change"}}, "known_limit": "Against 12 measured cases on GaN and SiC, ten of this method's conduction edges were within about 0.8 eV, as often high as low. MgO's was about 3 eV too low, and that of an oxide of Al and Ti 1.5 eV too high. So a change in the barrier for electrons between insulators was no better than predicting none.", "caveats": ["By our own rule, a cell is partly crystallised if its cations' strongest Bragg peak is over half a perfect crystal's. Glassy ones have 0.15 to 0.4 of it, and some lie between.", "The hybrid's gaps of these glasses can miss those of real films by about 2 eV either way. Silica's is 9.9 eV against a measured 8.9 (Afanas'ev and Stesmans, 2000), and MgO's barriers on GaN are 2.3 eV for holes and 0.1 for electrons, against a measured 1.2 and 2.8 (Supardan and colleagues, 2019)."], "quench_ps": 13.8, "partly_crystallised": false, "density_g_cm3": 3.056, "optical_permittivity_zz": 2.876, "gap_ev": {"r2scan": 4.237, "hse06": 5.223, "dielectric_dependent_pbe0": 6.855, "dielectric_dependent_pbe0_with_vibrations": 6.552}, "cations": {"Si": {"anions_around": 3.973, "median_bond_angstrom": 1.645}, "Ta": {"anions_around": 5.25, "median_bond_angstrom": 1.944}}, "largest_force_left_ev_angstrom": 0.018, "structure_from_learned_potential": {"lattice_angstrom": [[11.645, 0.0, 0.0], [0.0, 11.645, 0.0], [0.0, 0.0, 11.645]], "sites_fractional": [["O", 0.5605, 0.8507, 0.7819], ["O", 0.9649, 0.1331, 0.2812], ["O", 0.8919, 0.4302, 0.6951], ["Si", 0.5426, 0.8064, 0.9218], ["Si", 0.3298, 0.9704, 0.6542], ["O", 0.1827, 0.7427, 0.5545], ["O", 0.5654, 0.1798, 0.6523], ["Si", 0.8632, 0.7981, 0.9509], ["Si", 0.685, 0.8134, 0.454], ["O", 0.2413, 0.6583, 0.3016], ["Si", 0.9315, 0.3213, 0.7736], ["N", 0.1871, 0.9157, 0.938], ["O", 0.4721, 0.4902, 0.4464], ["Si", 0.8633, 0.2047, 0.3422], ["Si", 0.2779, 0.2011, 0.528], ["Si", 0.7638, 0.4236, 0.6328], ["Si", 0.1518, 0.8724, 0.5116], ["N", 0.3805, 0.8418, 0.2394], ["Si", 0.5599, 0.5763, 0.7747], ["O", 0.7503, 0.2827, 0.6378], ["O", 0.4717, 0.4817, 0.8227], ["O", 0.0623, 0.3512, 0.8096], ["Si", 0.3728, 0.7121, 0.307], ["Si", 0.0353, 0.1608, 0.1645], ["O", 0.0616, 0.5039, 0.273], ["N", 0.7875, 0.9005, 0.8803], ["O", 0.6031, 0.2916, 0.8621], ["Si", 0.5218, 0.7977, 0.6546], ["N", 0.9989, 0.8406, 0.9753], ["Si", 0.7099, 0.3829, 0.8755], ["O", 0.3746, 0.032, 0.0132], ["N", 0.2453, 0.4533, 0.4142], ["Ta", 0.4143, 0.3345, 0.8821], ["O", 0.1533, 0.1462, 0.7924], ["O", 0.557, 0.1106, 0.4366], ["Si", 0.2702, 0.1855, 0.2727], ["Si", 0.2584, 0.9255, 0.263], ["N", 0.4091, 0.8207, 0.9717], ["O", 0.8561, 0.5655, 0.3471], ["O", 0.0293, 0.9589, 0.7657], ["N", 0.5212, 0.6467, 0.6468], ["O", 0.7649, 0.1058, 0.0199], ["O", 0.8834, 0.3406, 0.3061], ["Si", 0.5109, 0.6195, 0.491], ["O", 0.0539, 0.042, 0.0972], ["N", 0.6525, 0.0587, 0.8245], ["O", 0.2074, 0.9032, 0.391], ["O", 0.8839, 0.1947, 0.4783], ["N", 0.9458, 0.1897, 0.702], ["O", 0.3455, 0.9734, 0.7903], ["Si", 0.9462, 0.4609, 0.3418], ["Si", 0.6333, 0.0544, 0.3329], ["O", 0.666, 0.922, 0.3671], ["N", 0.3692, 0.3051, 0.2772], ["Ta", 0.4584, 0.9489, 0.1251], ["N", 0.4013, 0.283, 0.5081], ["O", 0.9579, 0.1118, 0.9076], ["N", 0.6032, 0.9092, 0.0184], ["O", 0.7761, 0.0532, 0.6193], ["Si", 0.3303, 0.9323, 0.9223], ["Si", 0.1694, 0.2792, 0.756], ["O", 0.0003, 0.4333, 0.471], ["Si", 0.1041, 0.6802, 0.6504], ["O", 0.7407, 0.1436, 0.3134], ["O", 0.1983, 0.9536, 0.6138], ["N", 0.6351, 0.6763, 0.4264], ["O", 0.2685, 0.4792, 0.1742], ["N", 0.7233, 0.4849, 0.5193], ["N", 0.8242, 0.6704, 0.9809], ["O", 0.5003, 0.4446, 0.1412], ["O", 0.4036, 0.8579, 0.6165], ["O", 0.6341, 0.6342, 0.1128], ["Si", 0.8367, 0.1769, 0.6057], ["Si", 0.5656, 0.5511, 0.1994], ["Si", 0.1999, 0.5262, 0.2846], ["Si", 0.022, 0.0949, 0.7869], ["N", 0.1795, 0.2837, 0.6068], ["O", 0.6843, 0.4711, 0.7555], ["Si", 0.8699, 0.1906, 0.979], ["Si", 0.9152, 0.7997, 0.5578], ["O", 0.8543, 0.8422, 0.6748], ["Si", 0.7003, 0.9985, 0.9509], ["O", 0.4368, 0.1779, 0.8338], ["Si", 0.3734, 0.3862, 0.1519], ["O", 0.1599, 0.8711, 0.1745], ["N", 0.6353, 0.8572, 0.5862], ["O", 0.0138, 0.886, 0.5113], ["Si", 0.4849, 0.1652, 0.5411], ["Ta", 0.142, 0.4322, 0.5401], ["O", 0.2162, 0.1798, 0.4057], ["Si", 0.695, 0.6143, 0.9896], ["O", 0.9753, 0.6791, 0.5962], ["N", 0.362, 0.0923, 0.5824], ["O", 0.461, 0.6265, 0.247], ["O", 0.654, 0.4975, 0.2911], ["O", 0.1492, 0.5478, 0.6535], ["O", 0.1075, 0.7467, 0.7736], ["O", 0.823, 0.7921, 0.4565], ["Si", 0.568, 0.1666, 0.7901], ["O", 0.5631, 0.0413, 0.2131], ["O", 0.6939, 0.4722, 0.9768], ["O", 0.1554, 0.2244, 0.1957], ["Si", 0.1003, 0.9173, 0.0582], ["Si", 0.0828, 0.8606, 0.8521], ["Si", 0.3846, 0.3851, 0.4067], ["N", 0.3162, 0.0543, 0.2345], ["N", 0.5973, 0.6664, 0.8872], ["O", 0.2791, 0.3484, 0.7966], ["Ta", 0.7233, 0.9325, 0.7162], ["O", 0.4103, 0.7065, 0.4442], ["N", 0.8342, 0.3057, 0.8858], ["N", 0.3612, 0.3207, 0.0262], ["O", 0.9457, 0.2374, 0.086], ["Si", 0.7235, 0.556, 0.3985]]}, "structure_after_r2scan": {"lattice_angstrom": [[11.868, -0.026, -0.053], [-0.026, 11.376, -0.11], [-0.053, -0.11, 11.622]], "sites_fractional": [["O", 0.5592, 0.8545, 0.7831], ["O", 0.9599, 0.1283, 0.2769], ["O", 0.8917, 0.4374, 0.6953], ["Si", 0.5418, 0.8114, 0.9227], ["Si", 0.3295, 0.9675, 0.654], ["O", 0.1772, 0.7395, 0.548], ["O", 0.5666, 0.1848, 0.652], ["Si", 0.863, 0.8006, 0.9536], ["Si", 0.6849, 0.815, 0.4545], ["O", 0.2448, 0.6574, 0.3039], ["Si", 0.9346, 0.329, 0.7738], ["N", 0.187, 0.9109, 0.9376], ["O", 0.4744, 0.4873, 0.442], ["Si", 0.8619, 0.2023, 0.3403], ["Si", 0.2799, 0.1974, 0.5305], ["Si", 0.7658, 0.4251, 0.6329], ["Si", 0.1475, 0.8728, 0.5087], ["N", 0.3778, 0.8401, 0.2395], ["Si", 0.5639, 0.5768, 0.7748], ["O", 0.7541, 0.2814, 0.6405], ["O", 0.476, 0.4817, 0.8212], ["O", 0.0644, 0.361, 0.8074], ["Si", 0.3749, 0.71, 0.3084], ["Si", 0.0342, 0.1614, 0.1653], ["O", 0.0624, 0.5057, 0.2754], ["N", 0.7863, 0.9025, 0.8851], ["O", 0.6079, 0.294, 0.8633], ["Si", 0.523, 0.7991, 0.6551], ["N", 0.9993, 0.8386, 0.9705], ["Si", 0.7138, 0.3859, 0.8757], ["O", 0.3695, 0.0362, 0.0144], ["N", 0.2457, 0.4503, 0.4127], ["Ta", 0.4152, 0.3339, 0.882], ["O", 0.1498, 0.15, 0.8011], ["O", 0.5579, 0.1152, 0.4373], ["Si", 0.2672, 0.1841, 0.2731], ["Si", 0.2547, 0.92, 0.2605], ["N", 0.4097, 0.8223, 0.9716], ["O", 0.8565, 0.5661, 0.3491], ["O", 0.0309, 0.9583, 0.7631], ["N", 0.5257, 0.645, 0.6458], ["O", 0.7665, 0.1146, 0.022], ["O", 0.8831, 0.3398, 0.3035], ["Si", 0.5148, 0.6184, 0.4896], ["O", 0.0569, 0.041, 0.096], ["N", 0.6583, 0.0624, 0.8239], ["O", 0.2004, 0.9027, 0.3875], ["O", 0.8834, 0.1922, 0.4768], ["N", 0.9493, 0.1934, 0.7009], ["O", 0.3397, 0.9724, 0.7908], ["Si", 0.9475, 0.4616, 0.3418], ["Si", 0.6311, 0.057, 0.3329], ["O", 0.6641, 0.9225, 0.3658], ["N", 0.3678, 0.3016, 0.2762], ["Ta", 0.4523, 0.9519, 0.1253], ["N", 0.3988, 0.284, 0.5103], ["O", 0.9538, 0.1111, 0.9063], ["N", 0.5996, 0.9188, 0.0181], ["O", 0.7815, 0.0494, 0.62], ["Si", 0.327, 0.9323, 0.9223], ["Si", 0.1694, 0.2827, 0.7586], ["O", 0.0017, 0.4283, 0.4696], ["Si", 0.1009, 0.677, 0.6442], ["O", 0.739, 0.144, 0.312], ["O", 0.2001, 0.9545, 0.6108], ["N", 0.6367, 0.6747, 0.4255], ["O", 0.2664, 0.4743, 0.1737], ["N", 0.7237, 0.4809, 0.5171], ["N", 0.8205, 0.6755, 0.995], ["O", 0.4985, 0.439, 0.1398], ["O", 0.404, 0.8539, 0.6186], ["O", 0.6275, 0.6381, 0.1159], ["Si", 0.8408, 0.176, 0.6056], ["Si", 0.565, 0.5478, 0.1995], ["Si", 0.1998, 0.5235, 0.2848], ["Si", 0.0214, 0.0973, 0.7881], ["N", 0.18, 0.2772, 0.6089], ["O", 0.6872, 0.474, 0.7559], ["Si", 0.8721, 0.1961, 0.9792], ["Si", 0.9135, 0.7999, 0.5597], ["O", 0.8526, 0.8353, 0.6794], ["Si", 0.7004, 0.0039, 0.9533], ["O", 0.4437, 0.1751, 0.834], ["Si", 0.372, 0.3823, 0.1506], ["O", 0.1584, 0.8627, 0.1709], ["N", 0.6339, 0.8595, 0.5868], ["O", 0.0119, 0.888, 0.5155], ["Si", 0.4846, 0.1673, 0.5422], ["Ta", 0.143, 0.4244, 0.5356], ["O", 0.2184, 0.1763, 0.4072], ["Si", 0.6926, 0.6192, 0.9954], ["O", 0.9741, 0.6753, 0.5901], ["N", 0.3662, 0.0899, 0.5838], ["O", 0.4609, 0.6213, 0.2493], ["O", 0.6564, 0.4933, 0.2869], ["O", 0.1479, 0.5432, 0.6494], ["O", 0.1062, 0.7432, 0.7688], ["O", 0.8209, 0.797, 0.4589], ["Si", 0.5722, 0.1692, 0.7895], ["O", 0.5567, 0.0452, 0.2158], ["O", 0.6937, 0.4744, 0.9797], ["O", 0.1511, 0.2265, 0.2031], ["Si", 0.1008, 0.913, 0.0559], ["Si", 0.0825, 0.8591, 0.8493], ["Si", 0.3832, 0.3831, 0.4061], ["N", 0.3106, 0.0509, 0.2302], ["N", 0.6007, 0.6705, 0.8887], ["O", 0.2816, 0.3491, 0.7967], ["Ta", 0.7254, 0.9321, 0.7182], ["O", 0.4157, 0.7076, 0.4448], ["N", 0.8388, 0.3124, 0.8856], ["N", 0.3588, 0.315, 0.0233], ["O", 0.9512, 0.2423, 0.0855], ["Si", 0.7249, 0.5528, 0.3968]]}, "run_times": ["r²SCAN and HSE06 on the channel's crystal in our DFT code (8 atoms): 8 s on 16 vCPUs (Intel Xeon).", "melt, quench and vibrations of the glass with PET-MAD, 6 runs (114 atoms): 1,003 to 2,229 s each on 4 vCPUs (AMD EPYC, Intel Xeon).", "r²SCAN relaxation of the glass in our DFT code, 6 runs (114 atoms): 125 to 352 s each on 16 vCPUs (AMD EPYC).", "levels of the glass in our DFT code, once with HSE06 and twice with dielectric-dependent PBE0, 6 runs (114 atoms): 180 to 346 s each on 16 vCPUs (AMD EPYC, Intel Xeon).", "melt and quench of the insulator on the channel with PET-MAD, 10 runs (290 atoms): 556 to 3,292 s each on 16 vCPUs (AMD EPYC, Intel Xeon).", "r²SCAN relaxation of the stack in our DFT code, 10 runs (386 atoms): 149 to 502 s each on 16 vCPUs (AMD EPYC, Intel Xeon)."]}